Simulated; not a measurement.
{"formula": "LiAgCaCl4", "space_group": "Imma", "property": "orbital make-up of the electronic states", "method": {"name": "r²SCAN, with Löwdin's projections of the states", "program": "our DFT code", "known_error": "In our tests on 61 crystals, our DFT code and VASP agreed within 0.05 eV on a centre and 1 point on a share nine times in ten, but another choice of orbitals often changes a share by 10 to 60% of itself, and typically moves a centre by 0.1 eV, or by 0.3 for an early metal's d and 0.7 for a metal's p."}, "notes": ["Our DFT code projects the states on free atoms' orbitals, made orthogonal by Löwdin's method, and our own script averages over energy, so counts and shares are approximate.", "A shell's centre is the mean energy of the middle 80% of its filled states, over all its element's atoms, and its marks are the means around their 10% and 90% points. Its count includes its share of the bonds, so a formally empty shell has one too.", "Energies are from the valence-band top, and states are counted down to −12 eV, or −17 for Cl 3p. A shell may have gaps between its marks, so its centre is a mean and needn't be a level. Weight in a distant band can pull a mark far out, and the centre too.", "The shares of the highest filled and the lowest empty state are means over any states that are degenerate with them. Those within 0.3 eV can differ, since a flatter band nearby can outweigh that state.", "The empty d shell of Ca is projected on for the shares, and not for the counts.", "The d shell of Ca is wide enough to take in part of the neighbours' states, so its weight in the filled states can be too high.", "The remaining notes are on the crystal's structure and ground state.", "r²SCAN puts Cu's and Ag's filled d levels too high, so such a compound's gap is typically 1 to 2 eV too narrow, and can close."], "caution": "Some of these results are doubtful; see the notes after them.", "structure": {"cell": {"a": 7.567, "b": 8.14, "c": 10.963}, "sites": [["Li", "4c", 0.25, 0.25, 0.25], ["Ag", "4e", 0, 0.25, 0.6597], ["Ca", "4a", 0, 0, 0], ["Cl", "8h", 0, 0.0344, 0.2461], ["Cl", "8i", 0.2413, 0.25, 0.0061]], "relaxed_in": "r²SCAN", "starting_structure": "a calculated one from the Alexandria database"}, "values": {"filled_shells": {"Ag 4d": {"electrons_per_atom": 9.9, "centre_eV": -1.35, "lower_mark_eV": -3.0, "upper_mark_eV": -0.3}, "Cl 3p": {"electrons_per_atom": 5.7, "centre_eV": -2.24, "lower_mark_eV": -3.3, "upper_mark_eV": -0.7}}, "shares_within_0.3_eV_of_the_valence_band_top_percent": {"Ag 4d": 54, "Cl 3p": 43, "Ca 3d": 1, "the rest": 3}, "shares_within_0.3_eV_of_the_conduction_band_bottom_percent": {"Cl 3p": 7, "Ca 3d": 3, "Ag 4d": 1, "the rest": 90}, "shares_of_the_highest_filled_state_percent": {"Ag 4d": 51, "Cl 3p": 48, "the rest": 2}, "shares_of_the_lowest_empty_state_percent": {"Cl 3p": 4, "Ca 3d": 3, "Ag 4d": 1, "the rest": 93}}, "ground_state": {"method": "r²SCAN", "program": "our DFT code", "energy_above_hull_meV_per_atom": 18, "magnetic_order": "none"}, "notes_on_the_results": {"notes": ["The rest of the states lies in shells that aren't named, such as most elements' outer s, or in no orbital, as between the atoms. At the conduction-band bottom it is so large that the named shells are a poor description. Most metals' empty p shells aren't projected on, so their neighbours' counts and shares take in part of that weight."]}, "run_times": {"this_property": ["Our DFT code, r²SCAN single point with density of states, 2 runs (14 atoms, 4×4×4 k-mesh, 9×9×9 k-mesh for the density of states): 20 to 27 s each on 16 vCPUs (Intel Xeon).", "Of these, the runs added for the analysis of the shells (methods run: r²SCAN) used 5.3 vCPU-minutes.", "Of these, the runs added for the analysis of the band edges (methods run: r²SCAN) used 7.2 vCPU-minutes.", "A calculation may also rest on runs that weren't added for it."]}}